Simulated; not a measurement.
{"formula": "Mg6Pd", "space_group": "Cmcm", "property": "plasma frequency and Fermi velocity", "method": {"name": "r²SCAN", "program": "The DFT code and BoltzTraP2 26.3.1", "known_error": "In our tests on 28 metals, its plasma frequencies missed the measured ones by 13% in the median and were mostly too high, most of all in the magnets Fe and FeSn, at 1.7 and 2.6 times the measured."}, "notes": ["BoltzTraP2 interpolated the bands from 870 irreducible k-points. The sums over the Fermi surface are at 300 K, without spin–orbit coupling. The plasma frequency is Drude's, unscreened. All electrons are taken to have one mean free path λ, which isn't calculated. Correlations that make electrons heavier are left out."], "structure": {"cell": {"a": 8.455, "b": 7.361, "c": 9.305}, "sites": [["Mg", "8e", 0.1752, 0, 0], ["Mg", "8f", 0, 0.3372, 0.0872], ["Mg", "8g", 0.1829, 0.7083, 0.25], ["Pd", "4c", 0, 0.0319, 0.25]], "relaxed_in": "r²SCAN", "starting_structure": "a calculated one from the Alexandria database"}, "values": {"plasma_frequency_eV": 5.59, "rms_fermi_velocity_1e5_m_per_s": 8.5, "resistivity_times_mean_free_path_1e-16_ohm_m2": 14.5, "lowest_plasma_frequency_eV": 4.81, "highest_plasma_frequency_eV": 6.18, "resistivity_times_mean_free_path_along_best_axis_1e-16_ohm_m2": 12.6, "resistivity_times_mean_free_path_along_worst_axis_1e-16_ohm_m2": 17.8}, "ground_state": {"method": "r²SCAN", "program": "dft", "energy_above_hull_meV_per_atom": 6, "magnetic_order": "none"}, "notes_on_the_results": {"notes": ["The plasma frequency is 6.18 eV along c, 5.68 along a and 4.81 along b, with a root mean square of 5.59. On their own k-mesh, these sums have 0.34 states per eV and atom at the Fermi level.", "The resistivity times λ is 12.6 × 10⁻¹⁶ Ω m² along c, 13.9 along a and 17.8 along b, with a harmonic mean of 14.5."]}, "run_times": {"this_property": ["r²SCAN single point with band energies, 7 runs (14 atoms, 192 k-points): from 10 s (bands at 60 k-points) to 29 s (bands at 870 k-points) on 16 vCPUs (AMD EPYC), summing to 2.2 min.", "BoltzTraP2, band interpolation and Boltzmann transport, 4 runs (14 atoms): from 7 s (8 bands, 60 irreducible k-points) to 15 s (8 bands, 870 irreducible k-points) on 4 vCPUs (AMD EPYC), summing to 40 s.", "Together these used 37 vCPU-minutes."]}}